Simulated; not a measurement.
{"formula": "TlCuZrF7", "space_group": "Cmcm", "property": "refractive index and optical absorption", "method": {"name": "r²SCAN by independent particles, moved to HSE06's gap, without excitons, local fields, phonons or spin–orbit coupling", "program": "dft", "known_error": "We have no test on magnets, and in our tests on 54 other crystals with direct gaps over 1.2 eV, it missed the refractive index measured below the gap by 3% on average."}, "notes": ["The onsets share the error of HSE06's gap. In our tests on 44 magnetic insulators of 3d metals, HSE06 missed the measured gap, mostly an edge of absorption, by 0.7 eV on average, and was usually too wide.", "The remaining notes are on the crystal's structure and ground state.", "r²SCAN can choose the wrong magnetic order, or give one to a crystal that really has none."], "caution": "Some of these results are doubtful; see the notes after them.", "values": {"refractive_index_at_long_wavelengths": 1.59, "electronic_permittivity": 2.54, "refractive_index_at_589_nm": 1.61, "refractive_index_at_589_nm_by_polarisation": {"along a": 1.63, "along b": 1.59, "along c": 1.6}, "birefringence_at_long_wavelengths": 0.04, "birefringence_at_589_nm": 0.043, "abbe_number": 60, "onset_of_direct_absorption_at_1_per_μm_eV": 4.16, "onset_above_band_gap_eV": 0.01, "onset_of_direct_absorption_at_10_per_μm_eV": 5.66, "direct_absorption_at_589_nm_per_μm": 0, "efficiency_of_an_ideal_solar_cell_0.5_μm_thick_by_direct_absorption_percent": 0.0}, "structure": {"cell": {"a": 6.41, "b": 11.618, "c": 7.927}, "sites": [["Tl", "4a", 0, 0, 0], ["Cu", "4c", 0, 0.3195, 0.25], ["Zr", "4c", 0, 0.6812, 0.25], ["F", "4c", 0, 0.5069, 0.25], ["F", "8f", 0, 0.3066, 0.0066], ["F", "8g", 0.1967, 0.8342, 0.25], ["F", "8g", 0.1962, 0.1341, 0.25]], "relaxed_in": "r²SCAN", "starting_structure": "a calculated one from the Open Quantum Materials Database"}, "ground_state": {"method": "r²SCAN", "program": "dft", "energy_above_hull_meV_per_atom": 34, "magnetic_order": "antiferromagnetic"}, "notes_on_the_results": {"notes": ["Every transition is moved up by 2.79 eV, which makes the least direct gap 4.16 eV, as in HSE06. That is also its band gap, to within 0.02 eV.", "The transition across r²SCAN's least direct gap is forbidden or nearly so: its Kane energy 2|p|²/m is under 0.01 eV. No transition at that point up to 3.0 eV higher has a mean Kane energy of 1 eV.", "Some polarisation reaches 1 per μm at 4.16 eV, but from 4.27 to 4.88 eV none does, and only at 4.92 eV do they all. By axis, it is first reached at 4.18 eV along a, 4.16 eV along b and 4.89 eV along c. In between, the strongest absorption falls back to 0.00 per μm, at 4.41 eV.", "Up to 11 eV, the mean ε₂, smoothed by 0.1 eV, has 5 peaks, of which the lowest in energy and the most prominent are 0.52 at 5.7 eV, 0.41 at 7.9 eV, 3.3 at 9.9 eV and 3.4 at 10.6 eV.", "The shift exceeds the gap that it corrects, so the strength of the absorption near the edge is uncertain. Where that absorption is strong, the index is uncertain too, even at long wavelengths. In a magnet one shift for all transitions is crude, and those within an ion's own shell, which colour many such crystals, are missing. If p, d or f levels of Tl form a band edge, spin–orbit coupling mixes them, which can brighten a weak or forbidden transition, though not one that parity forbids, and can shrink the spread between polarisations.", "The order of its spins splits polarisations that the given structure makes alike, so the spread of the onsets is unsure, and the birefringence may owe something to that order.", "A weaker band lies below the main absorption, and the onset at 1 per μm may be either's.", "The remaining notes are on the crystal's structure and ground state.", "Without a U, the gap in r²SCAN of a compound with moments on an open d shell can be several times too narrow."]}, "run_times": {"this_property": ["HSE06 single point with band energies (40 atoms, 18 k-points, bands at 6 k-points, spin-polarised): 58 s on 32 vCPUs (AMD EPYC).", "r²SCAN single point with independent-particle optics (40 atoms, 72 k-points, 36-point k-mesh for the optics, 330 bands, k·p interpolation between the k-points, spin-polarised): 3.8 min on 16 vCPUs (Intel Xeon).", "r²SCAN single point with independent-particle optics (40 atoms, 72 k-points, 1 k-point for the optics, 72 empty bands, spin-polarised): 3.5 min on 16 vCPUs (Intel Xeon).", "Together these used 2.5 vCPU-hours."]}}